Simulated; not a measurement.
{"film": "amorphous In–Ga–Zn oxide (In:Ga:Zn = 5:1:6)", "defect": "one added H", "method": "Plane-wave PAW DFT in VASP 6.6.1, with the potentials In_d, Ga_d_GW, Zn, O and H, at 450 eV, in a periodic amorphous cell of about 72 metal atoms, made self-consistent at the one k-point (¼, ¼, ¼). Each run begins with a rough one in PBEsol, which in a charged cell gives a BRMIX warning, as it starts from neutral atoms. Every run is a single point at a structure that r²SCAN relaxed in our DFT code, in a cell that a learned potential had quenched. A defect's structure is a minimum from a search about one site. It needn't be the lowest there, nor its charge the stable one. The cell has one defect for about 100 O, and a uniform background cancels any charge. Its O are matched to the perfect film's by the least movement, which also names any vacant site, and a distance from the defect is from the nearest of that site and its H. r²SCAN and LAK are meta-GGAs, and HSE06 is a screened hybrid. A quadrupole coupling, as NMR sees it, is C_Q = eQV_zz/h, where V_zz is the largest principal value in size of the electric field gradient at the nucleus, with the atoms at rest and no spin. η is that tensor's asymmetry, from 0 to 1, and near 1 the sign of C_Q means little. Q is 2.85783 for ²H, −25.58 for ¹⁷O, 772 for ¹¹⁵In, 107 for ⁷¹Ga and 122 for ⁶⁷Zn, in mb (Pyykkö, Mol. Phys. 116, 1328, 2018), the last good to 8%. The cores are frozen, so their polarisation is left out. The atoms described are any H, any hydroxyl's O, the nearest metal to any H on metal and, where electrons are trapped, the nearby metal or pair of metals whose spheres gain most s electrons in r²SCAN. Beside an H, those must also match the metals that hold the electrons in our DFT code. If that leaves no O or no metal, the most changed one is added, which is that within 4 Å whose 1s level the defect moves most, up or down. In, Ga and Zn count as bonded to O within 2.65, 2.35 and 2.5 Å, and to H within 2.45, 2.2 and 2.25, and H to O within 1.3.", "film's_making": "The film is modelled by 7 cubic, periodic and stoichiometric cells of 162 atoms, with no surface and no hydrogen of their own. A learned potential cooled each from a melt, at 10 K/ps from 1,900 to 700 K, at no pressure. 1 more of this film's cells was dropped for beginning to crystallise. r²SCAN relaxed the cells to zero pressure, though a cube keeps a shear stress of about 1 GPa, and aged them: it put a vacancy (neutral, and +2) or a proton at each O, or a hydride beside each metal atom, relaxed, undid that and relaxed again, and kept any form that was over 0.04 eV lower with no O–O or metal–metal bond. A wider search can still find lower ones. A sputtered or ALD film isn't made so, and its structure may differ.", "known_errors": "Against PySCF's r²SCAN with all electrons in 11 small molecules, the gradients at In, Ga and Zn were on average 10 to 12% too small with the usual potentials, and 2 to 4% with semicore ones, which free the next s and p shells. With either they were about 4% too small at O, and 3% too large at H. In four cells of amorphous InGaZnO₄, semicore potentials raised In's by 10%, Ga's by 9% and Zn's by 4%. No value here is corrected for that. In five defects' cells with the usual potentials, a cutoff of 600 eV or four k-points moved an element's in r²SCAN by under 1% on average. No larger cell was tried, and no second code has repeated a film.", "lab_check": "Against seven measured couplings of Zn, Ga and O in crystalline oxides and hydroxides, r²SCAN's median miss was 20%, which misses our bar of 15%, LAK's 20% and HSE06's 18%. r²SCAN's were 20 to 26% too small at three Ga, 43% at the one Zn, and up to 17% too large at three O. With semicore potentials, which we tried afterwards, its median miss was 18%. We found none at In or H, or in a film.", "series": "Quadrupole couplings: added H atoms in amorphous In–Ga–Zn oxide (In:Ga:Zn = 5:1:6)", "cell": {"name": "cell 4, site 100", "atoms_with_no_defect": "In30 Ga6 Zn36 O90", "side_Å": 12.75, "film's_density_g/cm³": 6.14}, "charge": "+1", "hydrogen_is": "a hydroxyl", "atoms_within_4_Å_of_the_defect_or_described_below,_by_their_numbers_in_this_cell,_xyz_in_Å": "H 162: 0.00 0.00 0.00; O 86: -0.14 -0.68 0.68; O 159: -1.74 1.15 -0.65; Zn 58: -1.94 0.22 1.11; O 120: 2.33 0.74 0.46; O 95: 0.58 -0.49 -2.37; Zn 56: 2.24 -0.50 -1.03; In 4: 1.28 -0.40 2.20; In 17: -0.04 -2.36 -1.22; Ga 34: 1.56 2.41 0.10; O 135: -0.04 2.91 0.94; O 161: 1.95 -2.33 -0.51; O 126: -2.14 -2.01 -0.92; In 22: -0.50 1.48 -2.66; O 87: 1.27 2.52 -1.76; In 16: -3.11 -0.17 -1.65; O 85: -2.64 -1.48 1.95; O 145: -1.93 1.16 2.82; O 141: 1.46 1.57 2.94; Zn 51: -1.85 -3.02 0.94; In 8: -1.63 3.38 -0.31; O 119: -1.92 0.08 -3.42; O 154: -0.12 -0.93 3.83; O 129: -0.27 -3.93 0.20", "nuclei": [{"nucleus": "²H of atom 162", "is": "a hydroxyl's H", "neighbours_(and_how_many_O_each_metal_has)": "nearest O at 0.971 and 2.18 Å; its O has Zn at 2.05 Å (4 O), In at 2.10 Å (6 O), In at 2.54 Å (6 O)", "C_Q_MHz": {"r²SCAN": 0.283, "LAK": 0.283, "HSE06": 0.285}, "η": {"r²SCAN": 0.01, "LAK": 0.01, "HSE06": 0.01}}, {"nucleus": "¹⁷O of atom 86", "is": "a hydroxyl's O", "neighbours_(and_how_many_O_each_metal_has)": "Zn at 2.05 Å (4 O), In at 2.10 Å (6 O), In at 2.54 Å (6 O); H at 0.971 Å", "from_the_defect_Å": 0.97, "in_the_perfect_film": "Zn at 1.93 Å (4 O), In at 2.03 Å (6 O), In at 2.25 Å (6 O)", "moved_from_there_Å": 0.32, "in_the_perfect_film_in_r²SCAN": {"C_Q_MHz": 4.06, "η": 0.98}, "C_Q_MHz": {"r²SCAN": -6.24, "LAK": -6.61, "HSE06": -6.23}, "η": {"r²SCAN": 0.31, "LAK": 0.28, "HSE06": 0.33}}, {"nucleus": "⁶⁷Zn of atom 58", "is": "the most changed metal within 4 Å", "neighbours": "O at 1.95, 1.99, 2.03 and 2.05 Å; nearest metal In at 3.02 Å", "from_the_defect_Å": 2.24, "in_the_perfect_film": "O at 1.93, 2.00, 2.01 and 2.13 Å; nearest metal In at 3.05 Å", "moved_from_there_Å": 0.29, "in_the_perfect_film_in_r²SCAN": {"C_Q_MHz": 26.7, "η": 0.28}, "C_Q_MHz": {"r²SCAN": 23.1, "LAK": 23.8, "HSE06": 23.6}, "η": {"r²SCAN": 0.68, "LAK": 0.68, "HSE06": 0.71}}], "other_atoms_within_4_Å": {"columns": "the atom (and its neighbours), its distance from the defect in Å, C_Q in MHz in the perfect film in r²SCAN, the same here in r²SCAN, LAK and HSE06, and η here in r²SCAN", "rows": ["O 159 (In3Zn) 2.18 3.81 3.84 3.61 4.02 0.56", "O 120 (In2GaZn) 2.48 -3.07 -3.00 -2.89 -3.10 0.68", "O 95 (In3Zn2) 2.49 -1.38 -1.59 -1.49 -1.77 0.64", "Zn 56 (4 O) 2.52 26.6 29.2 29.6 29.5 0.53", "In 4 (6 O) 2.58 -328 -188 -186 -197 0.31", "In 17 (6 O) 2.66 101 146 144 154 0.59", "Ga 34 (4 O) 2.87 9.2 9.0 9.0 9.3 0.61", "O 135 (In2Ga) 3.06 5.07 5.15 4.84 5.42 0.48", "O 161 (InZn3) 3.07 3.38 3.41 3.02 3.66 0.36", "O 126 (In2Zn2) 3.08 3.48 3.49 3.29 3.69 0.07", "In 22 (6 O) 3.09 -173 -191 -188 -201 0.74", "O 87 (In2GaZn) 3.32 -2.79 -2.81 -2.68 -2.87 0.88", "In 16 (5 O) 3.52 177 196 195 207 0.56", "O 85 (In2Zn2) 3.60 1.41 1.27 1.22 1.28 0.59", "O 145 (In2Zn2) 3.61 2.26 2.14 2.01 2.24 0.79", "O 141 (In2Ga) 3.64 4.81 4.77 4.49 4.97 0.66", "Zn 51 (4 O, was 5 O) 3.66 -22.4 22.2 22.8 22.7 0.64", "In 8 (5 O) 3.76 -160 175 172 184 0.92", "O 119 (In2Zn2) 3.92 -2.20 -2.09 -2.00 -2.19 0.87", "O 154 (In3Ga) 3.94 -1.95 1.90 1.79 2.00 0.89", "O 129 (InZn3) 3.95 -2.48 -2.48 -2.36 -2.57 0.59"]}, "run_times": ["r²SCAN ground state, with core levels and field gradients, in VASP, 2 runs (162 to 163 atoms): 548 to 558 s each on 16 vCPUs (AMD EPYC, Intel Xeon).", "LAK ground state, with core levels and field gradients, in VASP (163 atoms): 676 s on 16 vCPUs (Intel Xeon).", "HSE06 ground state, with core levels and field gradients, in VASP (163 atoms): 2,887 s on 16 vCPUs (AMD EPYC)."]}